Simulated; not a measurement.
{"formula": "MgZnSn2As4", "space_group": "I-4", "property": "point defect", "of": {"defect": "Mg on Sn's site", "site": ["Sn", "2d", 0, 0.5, 0.75]}, "method": {"name": "r²SCAN+rVV10 supercell at one k-point, searched from several starting structures in PBEsol, corrected for its size, and set against HSE06's band edges", "program": "VASP 6.6.1, with our DFT code for the band edges and the permittivity, and pydefect 0.10.1 for the correction", "known_error": "This sort of defect wasn't checked systematically, but donors' levels deeper than 0.1 eV were 0.4 eV from measured ones on average, and anion vacancies' 0.6 eV; formation energies were 0.5 eV off for Schottky and Frenkel pairs, nearly all in halides, and a like calculation of neutral oxygen vacancies was 0.8 eV off."}, "notes": ["Only the nearest neighbours are listed, so longer bonds may be left out."], "caution": "Some of these results are doubtful; see the notes after them.", "structure": {"cell": {"a": 5.942, "c": 11.848}, "sites": [["Mg", "2a", 0, 0, 0], ["Zn", "2c", 0, 0.5, 0.25], ["Sn", "2b", 0, 0, 0.5], ["Sn", "2d", 0, 0.5, 0.75], ["As", "8g", 0.2376, 0.2593, 0.1288]], "relaxed_in": "r²SCAN+rVV10", "starting_structure": "a calculated one from the Open Quantum Materials Database"}, "values": {"host_band_gap_eV": 0.97, "stable_charges": [0, -1, -2], "further_charges_may_be_stable": true, "transition_levels": [{"charges": "0/-1", "above_valence_band_eV": null, "below_conduction_band_eV": null}, {"charges": "-1/-2", "above_valence_band_eV": 0.32, "below_conduction_band_eV": 0.65}], "formation_energy_with_fermi_level_at_valence_band_top_eV": {"0": null, "-1": 2.01, "-2": 2.33}, "formation_energy_with_fermi_level_in_mid_gap_eV": 1.36, "growth_for_these_energies": {"favours_the_defect": "most", "chemical_potentials_from_elements_at_0_K_eV": {"Mg": -1.26, "Sn": -0.22}, "in_equilibrium_with": ["the phases into which the crystal would decompose, in its place", "solid ZnSnAs₂ from the Materials Project", "solid Mg₃As₂ from the Materials Project", "solid MgAs₄ from the Materials Project"]}, "opposite_growth": {"chemical_potentials_from_elements_at_0_K_eV": {"Mg": -1.25, "Sn": 0.0}, "in_equilibrium_with": ["the phases into which the crystal would decompose, in its place", "solid ZnSnAs₂ from the Materials Project", "solid SnAs from the Materials Project"], "adds_to_formation_energy_eV": 0.21}, "unpaired_electrons": {"-1": 1, "-2": 0}}, "ground_state": {"method": "r²SCAN+rVV10", "program": "our DFT code", "energy_above_hull_meV_per_atom": 8, "magnetic_order": "none"}, "notes_on_the_results": {"notes": ["Charges from 0 to −2 were calculated, in a supercell of 48 atoms whose images lie 11.1 Å apart. There, at one mean-value k-point, away from Γ, VASP relaxed nine defect structures with PBEsol, and then, with r²SCAN+rVV10, the best at each charge that the defect held. A relaxation stops, often at its first step in the second functional, once it is predicted to gain under 4 meV more in the first or 8 meV in the second, and that gain is counted. One that runs out of steps may have up to 50 meV left. The size correction (after Kumagai and Oba) uses a static permittivity of 13.6 to 14.1 by axis. Of two sites it is on the one that is lowest at a charge of −2, by 0.15 eV in PBEsol. Its other charges were started only there, and on another site its levels may differ.", "Aligned by the mean electrostatic potential, HSE06's valence-band top lies 0.18 eV below r²SCAN+rVV10's, and its conduction-band bottom 0.17 eV above r²SCAN+rVV10's, whose gap is 0.62 eV with the supercell's settings. These values leave out spin–orbit coupling, which narrows the ground state's gap by 0.08 eV. Unless it is said below, a deep level stays put while those edges move, so its depth changes by that edge's shift.", "The level (0/−1) isn't given: a further hole may well be held like the one before it, but this method can't show how deeply. It isn't known whether the defect can turn positive. At a charge of −1 the hole has a wide orbital made of the band's own states, so that hole's energy is counted from the valence-band top, and moves with it from r²SCAN to HSE06.", "At a charge of −2, it has 4 As at 2.57 Å, where Sn had 4 As at 2.62 Å. At a charge of −1, with one unpaired electron and 46% of the atoms' spin on seven As, it has 4 As at 2.57 to 2.60 Å, where Sn had 4 As at 2.62 Å.", "At a charge of 0 it or the atoms near it can rearrange, but the best such structure that was found misses being stable by 0.21 eV where it comes nearest: it has 4 As at 2.49 to 2.61 Å, where Sn had 4 As at 2.62 Å, and lies 0.6 Å off the site, and 2 As atoms have moved 0.9 Å off their sites.", "These energies put the crystal 8 meV per atom above its competing phases of other formulas, which is within the functional's error, so it is taken as level with them, which narrows the chemical potentials' range or fixes them.", "The following capture's numbers are only for information, and aren't settled, since a carrier has a wide orbital, which so small a cell confines. At a charge of −1 the defect can capture an electron from the conduction-band bottom, which frees 0.65 eV. The atoms then move, by 1.0 amu^½ Å in mass-weighted distance, and give 0.06 eV to phonons, so the emission peaks at 0.59 eV. Of that relaxation, 0.03 eV is the correction for the cell's size, mostly for the ions' polarisation beyond it. The motion and its forces are only those within the cell. They relax too little within the cell for the phonons' energy to be told from noise, but by a classical estimate the band is 0.13 eV wide at half its height at 300 K. As it came, that energy is 25 meV, for a Huang–Rhys factor of 2.5, which is only for information. The two states' parabolas cross 1.4 eV up, which is the classical barrier to capture without light. Any error in HSE06's gap passes into these energies.", "These further numbers aren't settled. By r²SCAN+rVV10's own states, at 0, −1 and −2, (0/−1) lies 0.19 eV inside the valence band. A carrier in a wide orbital is counted from its band edge there, and moves with it from r²SCAN to HSE06. The energy of so spread a hole depends on the cell. At its one k-point, the perfect crystal's highest filled level lies 0.16 eV below the valence-band top.", "These numbers aren't settled, and are only for information. With the Fermi level at the valence-band top, the formation energy came out at 1.99 eV or less at a charge of 0. A bound isn't a run's energy, but that of the next charge with a weakly bound carrier added.", "The remaining notes are on the crystal's structure and ground state.", "At its size, the gap in r²SCAN+rVV10 is typically 20 to 40% too narrow, by our tests, and can be under half the real one."]}, "run_times": {"this_property": ["Our DFT code, r²SCAN single point, 2 runs (8 atoms): 8 s (4×4×4 k-mesh) and 13 s (200 k-points) on 4 vCPUs.", "Our DFT code, r²SCAN single point with band energies, 3 runs (8 atoms): from 9 s (5×5×5 k-mesh, bands at 4 k-points) to 29 s (128 k-points, bands at 97 k-points) on 4 vCPUs (AMD EPYC), summing to 49 s.", "Our DFT code, HSE06 single point with band energies (8 atoms, 75 k-points, bands at 1 k-point): 51 s on 16 vCPUs (AMD EPYC).", "Our DFT code, r²SCAN DFPT Γ-point phonons, permittivity and Born charges with their ground state (8 atoms, 200 k-points, further k-points of its own for the field's response): 2.3 min on 16 vCPUs (AMD EPYC).", "pydefect, finite-size charge corrections, 10 runs: 2 to 3 s each on 4 vCPUs, summing to 24 s.", "Its runs, timed or not, include those on the perfect crystal, and any on an element, but not those behind its hull of competing phases."]}}